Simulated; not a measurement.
{"formula": "NaAu2PSe4", "space_group": "I222", "property": "one free layer's structure and bands, and the energy to peel it off the crystal", "method": {"name": "r²SCAN+rVV10, with HSE06 for the gap that is marked so", "program": "dft", "known_error": "In our tests its exfoliation energies lay within the wide scatter of measurements for three crystals and 35% under the one measurement for a fourth, the gaps of 11 monolayers were on average a fifth narrower than tunnelling spectra give on a substrate (which itself narrows them), and the ionisation energies of three dichalcogenides were within 0.15 eV of the usual values on a substrate, so that with the narrow gaps their affinities came out 0.4 to 0.6 eV too large, while wide-gap BN's ionisation energy was 1.5 eV too small. Those tests were all without HSE06."}, "notes": ["Energies are for each Å² that the layer has in the crystal.", "The layer's other figures leave out spin–orbit coupling.", "The layer was relaxed with about 14 Å of vacuum between its images, keeping its symmetry, and wasn't tested for distortions or unstable vibrations. Its cell is converged to about 0.3% by its stress, with any steps made between relaxations in fixed cells.", "The space group and the ground state are the bulk crystal's, as are the sizes of the errors in the later notes, though their warnings about the method hold for the layer too.", "The remaining notes are on the crystal's structure and ground state.", "The gap in r²SCAN+rVV10 is typically 20 to 30% too narrow, by our tests."], "caution": "Some of these results are doubtful; see the notes after them.", "structure": {"free_layer": {"layer_group_in_its_standard_setting": "p222", "cell": {"a": 6.292, "b": 6.846, "gamma": 90.0}, "columns": ["element", "x", "y", "height_Å"], "atoms": [["Na", 0.0, 0.0, 0.0], ["Au", 0.5, 0.2767, 0.0], ["Au", 0.5, 0.7233, 0.0], ["P", 0.0, 0.5, 0.0], ["Se", 0.1913, 0.3181, -1.419], ["Se", 0.8087, 0.6819, -1.419], ["Se", 0.1913, 0.6819, 1.419], ["Se", 0.8087, 0.3181, 1.419]], "relaxed_in": "r²SCAN+rVV10"}, "bulk_crystal": {"cell": {"a": 6.412, "b": 7.018, "c": 8.941}, "sites": [["Na", "2a", 0, 0, 0], ["Au", "4h", 0.5, 0.2852, 0], ["P", "2d", 0, 0.5, 0], ["Se", "8k", 0.1908, 0.3197, 0.8442]], "relaxed_in": "r²SCAN+rVV10", "starting_structure": "a calculated one from the Alexandria database"}}, "values": {"exfoliation_energy_meV_per_Å2": 22.3, "exfoliation_energy_meV_per_atom": 126, "layer_band_gap_eV": 2.14, "layer_gap_is_direct": false, "layer_least_direct_gap_eV": 2.36, "layer_valence_top_at": "Γ", "layer_conduction_bottom_at": "S", "layer_band_gap_hse06_eV": 2.81, "layer_band_gap_with_spin_orbit_eV": 2.02, "layer_ionisation_energy_eV": 5.75, "layer_electron_affinity_eV": 3.61, "layer_magnetic_order": "none", "layer_thickness_between_outermost_nuclei_Å": 2.84, "layer_strain_when_freed_percent": {"least": -2.5, "greatest": -1.9}, "layer_spacing_in_the_crystal_Å": 4.47, "shortest_contact_between_layers_Å": 3.39}, "ground_state": {"method": "r²SCAN+rVV10", "program": "dft", "energy_above_hull_meV_per_atom": 58, "magnetic_order": "none"}, "notes_on_the_results": {"notes": ["Where the edges lie is less sure than the gap, since other valleys may come close.", "In HSE06, by the DFT code, at the same positions and without spin–orbit coupling, the layer's gap is 2.81 eV, indirect by 0.16 eV. The crystal's gap in HSE06 is 1.62 eV.", "In the DFT code's r²SCAN+rVV10, the layer's gap is 2.02 eV with spin–orbit coupling and 2.14 eV without.", "The shortest contact between the crystal's layers is Au–Se, which may be partly a chemical bond, unlike those in the van der Waals crystals of our tests."]}, "run_times": {"this_property": ["r²SCAN+rVV10 single point, 12 runs (8 atoms): from 19 s to 43 s (both of those: 96 k-points) on 4 vCPUs (Intel Xeon), summing to 5.8 min.", "r²SCAN+rVV10 relaxation in a fixed cell, 5 runs (8 atoms, 16 k-points, cell with vacuum): from 39 s (5 steps) to 53 s (7 steps) on 4 vCPUs (Intel Xeon), summing to 3.8 min.", "r²SCAN+rVV10 single point with band energies, 4 runs (8 atoms, 16 k-points, cell with vacuum): from 17 s to 27 s (both of those: bands at 36 k-points) on 16 vCPUs (Intel Xeon), summing to 87 s.", "r²SCAN+rVV10 single point with band energies, 2 runs (8 atoms, 16 k-points, bands at 10 k-points, cell with vacuum): 48 to 49 s each on 4 vCPUs (Intel Xeon).", "HSE06 single point with band energies (8 atoms, 18 k-points, bands at 1 k-point): 22 s on 32 vCPUs (Intel Xeon).", "HSE06 single point with band energies (8 atoms, 75 k-points, bands at 1 k-point): 35 s on 16 vCPUs (Intel Xeon).", "r²SCAN+rVV10+SOC single point with band energies, 2 runs (8 atoms, 12 k-points, cell with vacuum): 27 s (with a search for the band edges over many further k-points) and 28 s (bands at 13 k-points) on 16 vCPUs (Intel Xeon).", "Together these used 1.7 vCPU-hours."]}}